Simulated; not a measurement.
{"formula": "Cs2TlAsBr6", "space_group": "Fm-3m", "property": "effective masses", "method": {"name": "r²SCAN+rVV10 without spin–orbit coupling or phonons, as the bare bands' conductivity masses, averaged over each edge's carriers at 300 K", "program": "The DFT code and BoltzTraP2 26.3.1", "known_error": "Without spin–orbit coupling, masses in compounds of Tl, Pb, Bi, Po or At can be far off, and in our tests on two lead chalcogenides were about four times the measured ones or more."}, "notes": ["The distance to the next band is the least at one k-point, among the states within 0.1 eV of the edge.", "Spin–orbit coupling on its heavy atoms can change the masses markedly.", "The remaining notes are on the crystal's structure and ground state.", "Without spin–orbit coupling, the gap in r²SCAN+rVV10 of a halide of Tl or Pb is typically about 10% too narrow.", "With spin–orbit coupling a gap in r²SCAN+rVV10 is usually too narrow, so it needn't be nearer the real one than the gap without."], "structure": {"cell": {"a": 11.359}, "sites": [["Cs", "8c", 0.25, 0.25, 0.25], ["Tl", "4a", 0, 0, 0], ["As", "4b", 0.5, 0.5, 0.5], ["Br", "24e", 0.2676, 0, 0]], "relaxed_in": "r²SCAN+rVV10", "starting_structure": "a calculated one from the Materials Project"}, "values": {"electron_mass_mₑ": 0.28, "electron_density_of_states_mass_mₑ": 1.0, "effective_density_of_conduction_states_at_300_K_per_cm3": 2.5e+19, "conduction_bottom_at": "Γ", "distance_to_the_next_conduction_band_eV": 0.0, "hole_mass_mₑ": 0.11, "hole_density_of_states_mass_mₑ": 0.098, "effective_density_of_valence_states_at_300_K_per_cm3": 7.7e+17, "valence_top_at": "Γ", "distance_to_the_next_valence_band_eV": 1.97}, "ground_state": {"method": "r²SCAN+rVV10", "program": "dft", "energy_above_hull_meV_per_atom": 34, "magnetic_order": "none"}, "notes_on_the_results": {"notes": ["Three bands meet at the conduction bottom, to within 5 meV."]}, "run_times": {"this_property": ["r²SCAN+rVV10 single point with band energies (10 atoms, 3×3×3 k-mesh, bands at 10 k-points): 4 s on 4 vCPUs (AMD EPYC).", "r²SCAN+rVV10 single point with band energies, 5 runs (10 atoms, 3×3×3 k-mesh): from 5 s (bands at 129 k-points) to 17 s (bands at 320 k-points) on 16 vCPUs, summing to 52 s.", "BoltzTraP2, band interpolation and Boltzmann transport (10 atoms, 4 bands, 421 irreducible k-points): 6 s on 4 vCPUs (AMD EPYC).", "Together these used 15 vCPU-minutes."]}}